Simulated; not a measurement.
{"formula": "Ba3Bi2(PO4)4", "space_group": "C2/c", "property": "point defect", "of": {"defect": "Ba on Bi's site"}, "method": {"name": "r²SCAN supercell at one k-point, searched from several starting structures in PBEsol, relaxed in VASP, given its energies by single points in our DFT code, corrected for its size, and set against HSE06's band edges", "program": "VASP 6.6.1 for the supercells' structures, with our DFT code for their energies, our DFT code for the band edges and the permittivity, and pydefect 0.10.1 for the correction", "known_error": "This sort of defect wasn't checked systematically, but donors' levels deeper than 0.1 eV were 0.4 eV from measured ones on average, and anion vacancies' 0.6 eV, and localised holes were up to 0.8 eV too deep; formation energies were 0.5 eV off for Schottky and Frenkel pairs, nearly all in halides, and a like calculation of neutral oxygen vacancies was 0.8 eV off. All those tests but the oxygen vacancies' had VASP's energies for the supercells, and not our DFT code's. The cells weren't relaxed again in our DFT code, which would usually change the energies only slightly. A capture's relaxation and emission peak are more sensitive to that."}, "notes": ["Charges from +1 to −1 were calculated, in a supercell of 100 atoms whose images lie 11.1 Å apart. There, at one mean-value k-point, away from Γ, VASP relaxed eight defect structures with PBEsol, and then, with r²SCAN, the best at each charge that the defect held. A relaxation stops, often at its first step in the second functional, once it is predicted to gain under 4 meV more in the first or 8 meV in the second, and that gain is counted. One that runs out of steps may have up to 50 meV left. The size correction (after Kumagai and Oba) uses a static permittivity of 9 to 26 by axis.", "Only the nearest neighbours are listed, so longer bonds may be left out. In such a compound of Bi, HSE06's gap may be too wide as well as too narrow, and the levels' depths err with it. The edges' error also passes into the formation energies of charged states, and of those with a shallow or localised carrier.", "The remaining notes are on the crystal's structure and ground state.", "With spin–orbit coupling a gap in r²SCAN is usually too narrow, so it needn't be nearer the real one than the gap without."], "caution": "Some of these results are doubtful; see the notes after them.", "values": {"host_band_gap_eV": 5.54, "stable_charges": [0, -1], "further_charges_may_be_stable": true, "transition_levels": [{"charges": "0/-1", "above_valence_band_eV": 1.49, "below_conduction_band_eV": 4.05, "kind": "hole localised at the defect"}], "formation_energy_with_fermi_level_at_valence_band_top_eV": {"0": 1.34, "-1": 2.83}, "formation_energy_with_fermi_level_in_mid_gap_eV": 0.06, "growth_for_these_energies": {"favours_the_defect": "most", "chemical_potentials_from_elements_at_0_K_eV": {"Ba": -6.66, "Bi": -2.19}, "in_equilibrium_with": ["O₂ gas at 1000 K and 1 bar", "solid Ba₃(PO₄)₂ from the Materials Project", "solid Ba₂P₂O₇ from the Materials Project"]}, "opposite_growth": {"chemical_potentials_from_elements_at_0_K_eV": {"Ba": -5.4, "Bi": 0.0}, "in_equilibrium_with": ["elemental Bi", "solid BiPO₄ from the Materials Project"], "adds_to_formation_energy_eV": 0.93}, "unpaired_electrons": {"0": 1, "-1": 0}, "capture_of_a_carrier": {"charge_before": 0, "captures": "electron", "zero_phonon_line_eV": 4.05, "relaxation_energy_eV": 1.38, "mean_phonon_energy_meV": 68, "huang_rhys_factor": 20.1, "classical_barrier_to_nonradiative_capture_eV": 1.3, "emission_peak_if_radiative_eV": 2.67, "emission_width_at_300_K_eV": 0.78}}, "structure": {"cell": {"a": 20.474, "b": 8.804, "c": 8.739, "beta": 109.99}, "sites": [["Ba", "4e", 0, 0.0548, 0.25], ["Ba", "8f", 0.2166, 0.0622, 0.7744], ["Bi", "8f", 0.0812, 0.4418, 0.6843], ["P", "8f", 0.1112, 0.2127, 0.9876], ["P", "8f", 0.1447, 0.3061, 0.4508], ["O", "8f", 0.0651, 0.319, 0.4031], ["O", "8f", 0.0737, 0.0889, 0.0467], ["O", "8f", 0.0795, 0.3736, -0.0034], ["O", "8f", 0.0949, 0.1934, 0.7987], ["O", "8f", 0.1695, 0.4263, 0.3517], ["O", "8f", 0.1733, 0.358, 0.6347], ["O", "8f", 0.1708, 0.1485, 0.4386], ["O", "8f", 0.1896, 0.2079, 0.0731]], "relaxed_in": "r²SCAN", "starting_structure": "a measured one from the Crystallography Open Database"}, "ground_state": {"method": "r²SCAN", "program": "our DFT code", "energy_above_hull_meV_per_atom": 0, "magnetic_order": "none"}, "notes_on_the_results": {"notes": ["Aligned by the mean electrostatic potential, HSE06's valence-band top lies 0.80 eV below r²SCAN's, and its conduction-band bottom 0.26 eV above r²SCAN's, whose gap is 4.48 eV with the supercell's settings. These values leave out spin–orbit coupling, which narrows the ground state's gap by 0.78 eV. Unless it is said below, a deep level stays put while those edges move, so its depth changes by that edge's shift.", "The formation energies and levels are from single points in our DFT code with r²SCAN, at the same k-point, on the structures that VASP relaxed: the perfect cell's and the defect's at charges of 0 and −1, and also as the trapped hole distorts it. The elements' energies are our DFT code's too, as the chemical potentials are. The structures, the spins, the orbitals that decide which states count and the relaxation that follows a capture are VASP's. So are r²SCAN's own gap and band edges above, and the energy by which the perfect crystal traps a carrier, which therefore compares only roughly with the energies here. Any other structure's energy is VASP's, plus the two codes' difference at the nearest of those charges.", "At the level (0/−1) the hole is localised on a pair of O that were 2.52 Å apart. Its energy is taken from the orbital that it empties, in the distorted cell with that orbital filled, since r²SCAN would spread it out, and moves with the valence-band top from r²SCAN to HSE06. It isn't known whether the defect can turn positive, since no starting structure put a second hole into the first one's distortion.", "At a charge of −1, it has 9 O at 2.57 to 3.11 Å, where Bi had 7 O at 2.20 to 2.94 Å, and lies 0.4 Å off the site. At a charge of 0 the defect has the localised hole. It is shared by two O, which close from 2.52 to 2.33 Å and hold 48% and 42% of its orbital.", "At a charge of 0 the defect can capture an electron from the conduction-band bottom, which frees 4.05 eV. The atoms then move, by 4.6 amu^½ Å in mass-weighted distance, and give 1.38 eV to phonons, so the emission peaks at 2.67 eV. Of that relaxation, 0.43 eV is the correction for the cell's size, mostly for the ions' polarisation beyond it. The motion and its forces are only those within the cell. By the forces that set off that motion, the phonons' mean energy is 68 meV, and so the Huang–Rhys factor is 20. That makes the band 0.72 eV wide at half its height in the cold, and 0.78 eV at 300 K. The two states' parabolas cross 1.3 eV up, which is the classical barrier to capture without light. Any error in HSE06's gap passes into these energies. Stiff modes rule the phonons' mean energy, so the Huang–Rhys factor is a lower bound. The electron is taken from its band's edge, though by this method it first traps itself in this crystal, by 1.32 eV, which would lower the zero-phonon line by as much. In our tests in GaN, this method's emission peaks were 0.15 to 0.9 eV too low.", "By this method a hole also traps itself in the perfect crystal, by 1.18 eV, so no more than the rest of its depth binds it to the defect.", "O₂ is taken as no richer than at 1000 K and 1 bar, and all else is at 0 K. With the Fermi level less than 2.71 eV below the conduction-band bottom its energy is below zero, so it would form until it had pushed the Fermi level back.", "The remaining notes are on the crystal's structure and ground state.", "The ground state's band edges weren't searched for again with spin–orbit coupling, so its gap with that may be too wide.", "Without spin–orbit coupling, a wide gap in r²SCAN of an oxide of Bi is typically within about 10% of the measured edge of absorption."]}, "run_times": {"this_property": ["Our DFT code, r²SCAN single point (50 atoms, 16 k-points): 9 s on 16 vCPUs (AMD EPYC).", "Our DFT code, r²SCAN single point, 4 runs (100 atoms, 1 k-point): from 52 s (charged cell) to 8.9 min (spin-polarised) on 4 vCPUs (Intel Xeon), summing to 16 min.", "Our DFT code, HSE06 single point with band energies (50 atoms, 9 k-points, bands at 2 k-points): 3.1 min on 16 vCPUs (AMD EPYC).", "Our DFT code, r²SCAN single point with band energies (50 atoms, 32 k-points, bands at 4 k-points): 10 s on 16 vCPUs (AMD EPYC).", "Our DFT code, r²SCAN DFPT Γ-point phonons, permittivity and Born charges with their ground state (50 atoms, 16 k-points, further k-points of its own for the field's response): 2.1 min on 16 vCPUs (AMD EPYC).", "pydefect, finite-size charge corrections, 18 runs: 2 to 6 s each on 4 vCPUs, summing to 47 s.", "Our DFT code, r²SCAN single point with band energies (50 atoms, 32 k-points, bands at 12 k-points): 80 s on 4 vCPUs (Intel Xeon).", "Its runs, timed or not, include those on the perfect crystal, and any on an element, but not those behind its hull of competing phases."]}}